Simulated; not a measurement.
{"formula": "Pb2HgO2I2", "space_group": "C2/m", "property": "lattice thermal conductivity", "of": {"temperature_K": 300}, "method": {"name": "the phonons' Boltzmann equation with three-phonon, four-phonon and isotope scattering, and wave-like tunnelling between branches, on forces from r²SCAN+rVV10", "program": "The DFT code, phono3py 4.13 and FourPhonon 1.3, with our own scripts for the force constants", "known_error": "In our test of r²SCAN+rVV10 near 300 K on 14 crystals of layers or chains, and none of molecules, it was typically a factor of 1.4 from the measured value, and mostly too high."}, "notes": ["The crystal is taken as perfectly ordered, and any mixing of its elements on one kind of site, as in a solid solution, would usually lower the conductivity, and greatly if their masses differ widely.", "The conductivity is a mean over directions, for the perfect lattice as it is at 0 K, whether or not that survives to this temperature.", "The force constants were fitted to the forces in 206 randomly displaced supercells, with Born charges found by perturbation theory with r²SCAN.", "Across weak bonds the value is the least sure: in three layered crystals, other random supercells moved it by 11 to 24%, and the ratio of the best direction to the worst by up to 37%.", "The strongest bonds set the cubic forces' share, which says little of a loosely held atom.", "The carriers' medians are weighted by the heat that each mode carries, and that of the free path needn't be the product of the other two. These medians follow whichever modes still carry the heat, so more scattering can raise them.", "The carriers' speed along a direction is only its part that way, and the figures that name no direction are of the mean.", "Branches are counted from the lowest at each wavevector.", "The phonons' mesh has 1,530 wavevectors, and a listed mode's share of the heat is that of all its equivalent wavevectors together. The modes nearest Γ also stand for the longer waves that the mesh misses, so their shares, and those of the lowest frequencies, depend on the mesh.", "Tunnelling between branches is in the conductivity, and is left out of the shares of the heat and of the medians.", "Wavevectors q are in the reciprocal axes of the conventional cell.", "The vibrations are calculated without spin–orbit coupling, which can shift them with such heavy atoms.", "The remaining notes are on the crystal's structure and ground state.", "The gap in r²SCAN+rVV10 is typically 20 to 30% too narrow, by our tests.", "With spin–orbit coupling a gap in r²SCAN+rVV10 is usually too narrow, so it needn't be nearer the real one than the gap without."], "structure": {"cell": {"a": 12.11, "b": 4.097, "c": 8.621, "beta": 123.05}, "sites": [["Pb", "4i", 0.19, 0, 0.7847], ["Hg", "2a", 0, 0, 0], ["O", "4i", 0.1895, 0, 0.056], ["I", "4i", 0.4264, 0, 0.6574]], "relaxed_in": "r²SCAN+rVV10", "starting_structure": "a calculated one, made by putting other elements into a structure from the Materials Project or the Crystallography Open Database and relaxing it with the learned potential PET-OMat"}, "values": {"conductivity_W_per_m_K": 1.4, "conductivity_by_axis_W_per_m_K": {"a": 1.9, "b": 1.6, "c": 1.0}, "principal_conductivities_W_per_m_K": [0.6, 1.6, 1.9], "isotopically_pure_conductivity_W_per_m_K": 1.4, "conductivity_in_100_nm_grains_W_per_m_K": 1.1, "conductivity_by_axis_within_one_100_nm_grain_W_per_m_K": {"a": 1.5, "b": 1.4, "c": 0.84}, "frequency_below_which_heat_is_carried_in_100_nm_grains_cm-1": {"50%": 39, "90%": 98}, "percent_of_heat_by_the_lowest_three_branches_in_100_nm_grains": 63, "lattice_thermal_diffusivity_mm2_per_s": 0.91, "isochoric_heat_capacity_MJ_per_m3_K": 1.5, "heat_carriers": {"median_free_path_nm": 9.9, "median_speed_km_per_s": 1.2, "median_lifetime_ps": 8.5, "percent_of_heat_capacity_that_carries_half_the_heat": 3.1}, "heat_carriers_along_the_best_direction": {"median_speed_km_per_s": 1.1, "median_lifetime_ps": 8.5, "percent_of_heat_capacity_that_carries_half_the_heat": 1.5}, "heat_carriers_along_the_worst_direction": {"median_speed_km_per_s": 0.78, "median_lifetime_ps": 14, "percent_of_heat_capacity_that_carries_half_the_heat": 0.55}, "frequency_below_which_heat_is_carried_cm-1": {"50%": 36, "90%": 86}, "percent_of_heat_by_frequency_cm-1": {"0 to 50": 68, "50 to 100": 24, "100 to 150": 2, "150 to 200": 0, "200 to 250": 1, "250 to 300": 1, "over 300": 4}, "percent_of_heat_by_branch": {"1": 19, "2": 21, "3": 30, "4": 3, "5": 3, "6": 2, "7 to 21": 24}, "modes_that_carry_the_most_heat": [{"branch": 3, "at": "q = (0, 1/17, 0)", "equivalent_wavevectors": 2, "frequency_cm-1": 13, "speed_km_per_s": 2.6, "lifetime_ps": 72, "percent_of_heat": 2.0}, {"branch": 3, "at": "q = (1/5, 0, −1/9)", "equivalent_wavevectors": 2, "frequency_cm-1": 19, "speed_km_per_s": 3.3, "lifetime_ps": 34, "percent_of_heat": 1.7}, {"branch": 3, "at": "q = (1/5, 1/17, −1/9)", "equivalent_wavevectors": 4, "frequency_cm-1": 21, "speed_km_per_s": 3.0, "lifetime_ps": 24, "percent_of_heat": 1.6}, {"branch": 1, "at": "q = (0, 1/17, 1/9)", "equivalent_wavevectors": 4, "frequency_cm-1": 9, "speed_km_per_s": 1.3, "lifetime_ps": 110, "percent_of_heat": 1.3}, {"branch": 3, "at": "q = (1/5, 0, 0)", "equivalent_wavevectors": 2, "frequency_cm-1": 20, "speed_km_per_s": 3.1, "lifetime_ps": 27, "percent_of_heat": 1.2}, {"branch": 2, "at": "q = (1/5, 1/17, −1/9)", "equivalent_wavevectors": 4, "frequency_cm-1": 13, "speed_km_per_s": 1.6, "lifetime_ps": 57, "percent_of_heat": 1.1}, {"branch": 3, "at": "q = (1/5, 1/17, 0)", "equivalent_wavevectors": 4, "frequency_cm-1": 23, "speed_km_per_s": 2.8, "lifetime_ps": 18, "percent_of_heat": 1.1}, {"branch": 3, "at": "q = (0, 0, 1/9)", "equivalent_wavevectors": 2, "frequency_cm-1": 11, "speed_km_per_s": 2.1, "lifetime_ps": 54, "percent_of_heat": 1.0}], "heat_capacity_weighted_anharmonic_linewidth_percent_of_frequency": 3.2, "cubic_forces_at_classical_thermal_displacements_percent_of_harmonic": 20, "four_phonon_percent_of_heat_carrying_phonons_scattering": 14, "tunnelling_percent_of_conductivity": 7}, "ground_state": {"method": "r²SCAN+rVV10", "program": "dft", "energy_above_hull_meV_per_atom": 0, "magnetic_order": "none"}, "notes_on_the_results": {"notes": ["The direction of the lowest principal value lies 2° from the normal to a and b.", "The conductivity would be 18% higher without four-phonon scattering, and 1% lower in the relaxation-time approximation.", "Our own correction for the longest sound waves, which phono3py's mesh samples poorly, gives 8% of the conductivity.", "The grains' walls are taken to scatter every phonon. The conductivity in grains includes 0.10 W/(m K) of tunnelling, which was calculated again with the walls' scattering added to the modes' widths. The values by axis within one grain include tunnelling.", "Tunnelling isn't calculated again for the mean values without four-phonon scattering and with one isotope of each element, but is held at 0.09 W/(m K).", "By the fitted force constants, the lowest optical mode at Γ is 47 cm⁻¹, moving the atoms mostly along b, with 53% of its kinetic energy on Pb, 28% on I and 19% on Hg; and the lowest mode of the waves that double the cell, at q = (0, 0, 1/2), is 21 cm⁻¹, moving the atoms mostly along b, with 64% of its kinetic energy on Pb, 21% on Hg and 12% on I. Under 40 cm⁻¹ the fit can be off by tens of cm⁻¹, and can hide a weak instability. A mode can be low because its atoms are heavy, so these shares needn't show which atom is held most loosely.", "A separate calculation of its harmonic spectrum, by frozen waves, found no imaginary mode at its own wavevectors."]}, "run_times": {"this_property": ["Drawing of randomly displaced supercells: 1 s on 4 vCPUs (AMD EPYC).", "r²SCAN+rVV10 single point, 174 runs: from 11 s (21 atoms, 2×2×2 k-mesh) to 52 s (28 atoms, 2×2×2 k-mesh) on 4 vCPUs (Intel Xeon), summing to 77 min.", "r²SCAN+rVV10 single point, 36 runs (35 atoms): from 7 s to 21 s (both of those: 2×2×2 k-mesh) on 16 vCPUs, summing to 7.9 min.", "r²SCAN DFPT permittivity and Born charges with their ground state (7 atoms, 108 k-points, further k-points of its own for the field's response): 41 s on 16 vCPUs (Intel Xeon).", "phono3py and FourPhonon, phonon Boltzmann transport with three-phonon scattering and randomly sampled four-phonon processes, after a fit of force constants to given forces (7 atoms, 1,530 three-phonon q-points): 5.4 min on 16 vCPUs (Intel Xeon).", "Together these used 8.8 vCPU-hours."]}}